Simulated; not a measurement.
{"material": "GaN with Ge on 18.8% of the cation sites and compensating vacancies on 6.25% of the cation sites, stress-free", "series": ["Wurtzites with 9 Ge on cation sites and 3 cation vacancies, in a cell of 48 formula units, stress-free: the host changes", "GaN with 9 X on cation sites and 3 cation vacancies, in a cell of 48 formula units, stress-free: the element X changes", "GaN with 3n Ge on cation sites and n cation vacancies, in a cell of 48 formula units, stress-free: the number n changes"], "method": "Plane-wave PAW DFT in our DFT code, with static nuclei, in a neutral periodic cell of 48 formula units, Ga36Ge9N48. Structures were searched with the learned potential PET-MAD, which also proposed the steps, and relaxed on r²SCAN+rVV10's forces at the k-point (¼, ¼, ¼). Values in r²SCAN, PBEsol and LDA are each relaxed again in that functional, on its own lattice, and HSE06's are single points on the r²SCAN+rVV10 structures. Energies, gaps and charges are taken on four k-points that include Γ, after a search for lower electronic states, which also tries spin in the main method, and in the others if the gap is narrow. A gap is between the last filled and the first empty level there, a defect's included. The smooth cutoff is centred at 570 eV, or 510 eV in HSE06. The cell's size and c/a are free, and it keeps its hexagonal shape. The cations are in one fixed quasi-random arrangement. Coordinations are Hoppe's effective ones, with their weighted bond lengths. The dopants' and vacancies' sites aren't searched again in the reversed state, so it can differ in energy. Uniform reversal is a climbing elastic band on which the columns of atoms along c are held in step. The atoms are otherwise free. A barrier is its top over the starting state. That top wasn't tested for a second unstable direction, so a lower way may lie beside it. The polarisation is half the charge that a reversal moves along c, by Berry phases. Those phases, and the images' and the reversed state's energies, are at (¼, ¼, ¼). The steepest slope is the field along c at which the band's own path would run downhill throughout. Nothing is relaxed in a field, so it only estimates the intrinsic coercive field. Real films switch by nuclei and moving walls, at lower fields. The free path holds no atoms, and its barrier depends on the cell's size. It was searched with PET-MAD, on which its way between the saddles rests. The other methods have only the saddle that is highest in the main one.", "known_errors": ["The checks against measurements give mean differences, for r²SCAN+rVV10 unless another method is named. Our marks were set beforehand. A value's is in brackets, and changes between compositions or stresses have to be within 50% of their size, with 80% going the right way.", "The polarisation, against the remanent one of AlScN, AlBN, AlYN, AlGdN, GaScN and ZnMgO films: 7% off on 15 values (mark 10%); the changes are 37% off; 6 of 6 go the right way. This met our marks.", "The steepest slope of a uniform reversal's energy against its polarisation, in stress-free cells, against alloy films' coercive fields: 4.0 times as large on 9 values (mark 50%). This missed our marks. In clamped AlScN it's 6 times. Films switch by nuclei and moving walls.", "That slope's relative changes, against those of coercive fields: the changes are 39% off; 12 of 14 go the right way. This met our marks.", "Barriers have no measured values. Other dopants weren't checked, nor the effects of vacancies.", "VASP's r²SCAN+rVV10 differs by 1% on 6 barriers (of 228 meV per formula unit on average).", "In undoped crystals, on 24 barriers (of 409 meV per formula unit on average), the differences from the RPA are 3% for r²SCAN+rVV10, 4% for r²SCAN, 8% for PBEsol, 4% for LDA and 2% for HSE06.", "The free path is searched twice, the second time harder, and the lower sound one is kept. ", "Our DFT code warns that the Berry phases' mesh is coarse, but 2×2×4 k-points changed 7 polarisations by 0.2% at most.", "Another quasi-random arrangement of the dopants changed 12 uniform barriers by 4% on average, and 19 meV per formula unit at most."], "starting_state": {"r²SCAN+rVV10": {"a_A": 3.167, "c_A": 5.159, "c_over_a": 1.629, "mean_u": 0.3774, "least_and_most_buckling_of_a_column_A": [0.49, 0.73], "volume_per_cation_site_A3": 22.41, "by_element": {"Ga": {"coordination": 3.9, "bond_A": 1.938, "bader_charge_e": 1.68}, "Ge": {"coordination": 3.9, "bond_A": 1.86, "bader_charge_e": 2.08}, "N": {"coordination": 3.7, "bond_A": 1.92, "bader_charge_e": -1.65}}}, "gap_eV": {"r²SCAN+rVV10": 1.57, "HSE06": 2.51}}, "uniform_reversal": {"by the layered hexagonal structure": {"motion": "Each buckled layer flattens, and buckles the other way.", "barrier_meV_per_formula_unit": {"r²SCAN+rVV10": 397.2, "r²SCAN": 403.5, "PBEsol": 376.1, "LDA": 386.9, "HSE06": 399.9}, "polarisation_uC_per_cm2": {"r²SCAN+rVV10": 135.6, "r²SCAN": 134.9, "PBEsol": 135.0, "LDA": 137.7}, "steepest_slope_as_a_field_there_and_back_MV_per_cm": {"r²SCAN+rVV10": [38.2, 38.2], "r²SCAN": [38.2, 38.5], "PBEsol": [36.6, 35.9], "LDA": [37.8, 36.8]}, "reversed_state's_energy_meV_per_formula_unit": {"r²SCAN+rVV10": 7.9, "r²SCAN": 8.0, "PBEsol": 7.6, "LDA": 7.7}, "r²SCAN+rVV10": {"anions'_mean_travel_against_the_cations_A": 1.272, "effective_charge_of_an_anion_over_that_travel_e": -2.98, "images": {"charge_switched_uC_per_cm2": [0.0, 5.6, 15.0, 32.5, 60.8, 96.6, 133.0, 177.2, 214.5, 241.1, 256.6, 265.6, 271.1], "energy_meV_per_formula_unit": [0.0, 19.0, 70.1, 153.6, 264.8, 362.7, 397.6, 349.0, 245.7, 148.0, 75.9, 26.9, 7.9], "largest_force_left_eV_per_A": 0.05}}, "top": {"r²SCAN+rVV10": {"a_A": 3.28, "c_A": 4.697, "c_over_a": 1.432, "mean_u": 0.4994, "least_and_most_buckling_of_a_column_A": [-0.01, 0.01], "volume_per_cation_site_A3": 21.88, "by_element": {"Ga": {"coordination": 3.6, "bond_A": 1.934, "bader_charge_e": 1.71}, "Ge": {"coordination": 3.8, "bond_A": 1.874, "bader_charge_e": 2.11}, "N": {"coordination": 3.5, "bond_A": 1.922, "bader_charge_e": -1.68}}}, "gap_eV": {"r²SCAN+rVV10": 1.56, "HSE06": 2.45}}}}, "lowest_free_path_found": {"search": "PET-MAD relaxed 10 paths, towards 1 reversed state. The one that was kept, by its r²SCAN+rVV10 top, began as the route by the layered hexagonal structure, taken by single columns. It has 19 high summits in PET-MAD, of which r²SCAN+rVV10 refined 1.", "barrier_meV_per_formula_unit": {"r²SCAN+rVV10": 94.5, "r²SCAN": 89.4, "PBEsol": 88.4, "LDA": 94.6, "HSE06": 85.9}, "r²SCAN+rVV10": {"barrier_eV_per_cell": 4.54, "barrier_over_the_lowest_uniform_one": 0.24, "columns_at_the_top": {"under a fifth of the way": 12, "on their way": 2, "over four fifths of the way": 10}}, "top": {"r²SCAN+rVV10": {"a_A": 3.18, "c_A": 5.228, "c_over_a": 1.644, "mean_u": 0.4843, "least_and_most_buckling_of_a_column_A": [-0.76, 0.75], "volume_per_cation_site_A3": 22.89, "by_element": {"Ga": {"coordination": 3.9, "bond_A": 1.935, "bader_charge_e": 1.68}, "Ge": {"coordination": 3.9, "bond_A": 1.858, "bader_charge_e": 2.1}, "N": {"coordination": 3.7, "bond_A": 1.917, "bader_charge_e": -1.66}}}, "gap_eV": {"r²SCAN+rVV10": 1.6, "HSE06": 2.54}}}, "changes": {"from": "GaN, stress-free", "the barrier to uniform reversal by the layered hexagonal structure, in meV per formula unit": {"r²SCAN+rVV10": -93.0, "r²SCAN": -91.9, "PBEsol": -92.0, "LDA": -100.1, "HSE06": -89.8, "methods_agree_on_the_sign": "yes"}, "the barrier on the lowest free path found, in meV per formula unit": {"r²SCAN+rVV10": -31.7, "r²SCAN": -30.6, "PBEsol": -30.1, "LDA": -32.0, "HSE06": -30.5, "methods_agree_on_the_sign": "yes"}, "the polarisation that reverses by the layered hexagonal structure, in μC/cm²": {"r²SCAN+rVV10": 1.4, "r²SCAN": 1.4, "PBEsol": 1.3, "LDA": 1.1, "methods_agree_on_the_sign": "yes"}}, "r²SCAN+rVV10_structure_at_the_top_by_the_layered_hexagonal_structure": {"cell_A": [[9.839, 0.0, 0.0], [0.0, 11.361, 0.0], [0.0, 0.0, 9.394]], "fractional_positions": {"Ga": "0.9974 0.0007 0.9675; 0.1668 0.2475 0.9669; 0.9992 0.1651 0.2172; 0.1588 0.4191 0.2095; 0.0090 0.9955 0.4695; 0.1674 0.2507 0.4702; 0.0015 0.1626 0.7190; 0.1660 0.4180 0.7280; 0.9878 0.4959 0.9558; 0.0011 0.6681 0.1817; 0.1620 0.9061 0.1852; 0.0056 0.5095 0.4808; 0.1694 0.7483 0.4688; 0.0068 0.6726 0.7516; 0.1758 0.9124 0.7528; 0.5059 0.2504 0.9735; 0.3308 0.1755 0.2199; 0.5079 0.4238 0.2506; 0.4963 0.2447 0.4635; 0.3347 0.1623 0.7170; 0.3420 0.4890 0.9714; 0.5122 0.7553 0.9991; 0.4892 0.7575 0.4395; 0.4971 0.9176 0.7179; 0.8308 0.2523 0.9583; 0.6714 0.1744 0.2286; 0.6580 0.9943 0.4321; 0.8386 0.2432 0.4766; 0.6657 0.1614 0.7067; 0.8252 0.4209 0.6809; 0.6675 0.5011 0.9690; 0.8227 0.7474 0.9559; 0.8363 0.9125 0.2250; 0.8405 0.7527 0.4782; 0.6576 0.6635 0.6803; 0.8276 0.9184 0.7116", "Ge": "0.3430 0.0017 0.0068; 0.3327 0.9942 0.4286; 0.5048 0.4208 0.6885; 0.3260 0.6644 0.1800; 0.3274 0.5065 0.4677; 0.3342 0.6735 0.7613; 0.6640 0.9988 0.0035; 0.8348 0.4201 0.2560; 0.6701 0.6596 0.2535", "N": "0.0007 0.9972 0.2085; 0.1626 0.2550 0.2187; 0.0060 0.1614 0.4697; 0.1711 0.4204 0.4732; 0.0021 0.9936 0.7278; 0.1700 0.2502 0.7176; 0.9973 0.1689 0.9659; 0.1667 0.4167 0.9637; 0.9937 0.5010 0.2180; 0.1717 0.7429 0.2326; 0.0023 0.6708 0.4671; 0.1756 0.9164 0.4650; 0.9974 0.5013 0.7180; 0.1768 0.7472 0.7069; 0.9890 0.6630 0.9654; 0.1787 0.9291 0.9728; 0.3217 0.0066 0.2143; 0.5014 0.2573 0.2295; 0.3302 0.1571 0.4582; 0.4807 0.4148 0.4774; 0.3329 0.0016 0.7203; 0.4996 0.2556 0.7070; 0.3396 0.1654 0.9779; 0.5045 0.4111 0.9613; 0.3306 0.5017 0.2226; 0.4965 0.7302 0.2180; 0.3347 0.6624 0.4684; 0.4903 0.9210 0.4784; 0.3385 0.5067 0.7156; 0.4933 0.7478 0.7196; 0.3482 0.6579 0.9726; 0.5014 0.9220 0.9586; 0.6766 0.0080 0.2107; 0.8371 0.2588 0.2250; 0.6661 0.1633 0.4631; 0.8490 0.4110 0.4627; 0.6641 0.9994 0.7245; 0.8323 0.2501 0.7087; 0.6673 0.1608 0.9709; 0.8280 0.4124 0.9735; 0.6750 0.4996 0.2094; 0.8289 0.7450 0.2201; 0.6634 0.6843 0.4573; 0.8347 0.9217 0.4633; 0.6612 0.4999 0.7260; 0.8296 0.7486 0.7133; 0.6644 0.6653 0.9757; 0.8250 0.9167 0.9722"}}, "run_times": ["one route's r²SCAN+rVV10 relaxations and elastic bands in our DFT code, with starts and steps from PET-MAD (93 atoms): 489 s on 8 vCPUs (AMD EPYC).", "a search for paths with PET-MAD, and its r²SCAN+rVV10 saddles in our DFT code (93 atoms): 1,555 s on 16 vCPUs (AMD EPYC).", "a search for paths with PET-MAD, and its r²SCAN+rVV10 saddles in our DFT code (93 atoms): 11,542 s on 8 vCPUs (Intel Xeon).", "r²SCAN+rVV10 single points in our DFT code, with a search for lower electronic states and Bader charges (93 atoms): 674 s on 8 vCPUs (Intel Xeon).", "the phases, bands and saddle relaxed again in r²SCAN, in our DFT code, with steps from PET-MAD (93 atoms): 681 s on 8 vCPUs (AMD EPYC).", "r²SCAN single points in our DFT code, with a search for lower electronic states (93 atoms): 143 s on 8 vCPUs (Intel Xeon).", "the phases, bands and saddle relaxed again in PBEsol, in our DFT code, with steps from PET-MAD (93 atoms): 409 s on 8 vCPUs (AMD EPYC).", "PBEsol single points in our DFT code, with a search for lower electronic states (93 atoms): 125 s on 8 vCPUs (AMD EPYC).", "the phases, bands and saddle relaxed again in LDA, in our DFT code, with steps from PET-MAD (93 atoms): 361 s on 8 vCPUs (Intel Xeon).", "LDA single points in our DFT code, with a search for lower electronic states (93 atoms): 83 s on 8 vCPUs (Intel Xeon).", "HSE06 single points in our DFT code, with a search for lower electronic states (93 atoms): 71 s on one H100.", "r²SCAN+rVV10 single points in our DFT code, with a search for lower electronic states and Berry phases (93 atoms): 86 s on 16 vCPUs (AMD EPYC).", "r²SCAN single points in our DFT code, with a search for lower electronic states and Berry phases (93 atoms): 201 s on 8 vCPUs (Intel Xeon).", "PBEsol single points in our DFT code, with a search for lower electronic states and Berry phases (93 atoms): 127 s on 8 vCPUs (Intel Xeon).", "LDA single points in our DFT code, with a search for lower electronic states and Berry phases (93 atoms): 111 s on 8 vCPUs (Intel Xeon)."]}